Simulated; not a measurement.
{"material": "WSSe on Mo₀.₅W₀.₅S₂", "family": "stacked monolayers of transition-metal dichalcogenides", "design": {"first": "Mo0.5W0.5S2", "second": "WSSe"}, "what": "The band offsets of one monolayer on another. The barrier for an electron is the second sheet's conduction edge less the first's, and for a hole the first's valence edge less the second's. Where a sheet's two faces are of different elements, the one named last faces the other sheet. A polar sheet's free structure may be given either way up. No sheet's stability was tested. Structures are Cartesian, in Å.", "method": "Each free sheet is relaxed in r²SCAN+rVV10 within its structure type, after a rough relaxation in PBEsol. Its band edges against the vacuum are HSE06's, with r²SCAN's shift by spin–orbit coupling. A slightly strained common cell, relaxed in r²SCAN+rVV10, adds the dipole that joining makes. It stands for a twisted or incommensurate stack, on which the spacing and binding depend. The sheets' mixing of states and screening of each other are left out, as are excitons, and an alloy is one ordered cell. All is in VASP, without spin polarisation.", "check_against_measurements": {"summary": "Five measured barriers for electrons, all between dichalcogenides of Mo, W or Pt, were missed by 0.07 eV on average, and the difference between two that share a sheet by 0.13 eV, against 0.29 for predicting no change. Three are differences of excitons' energies that neglect their binding, so are probably too small (Baranowski 2017, Catanzaro 2023, Zhao 2024), one is converted from a valence offset (Li 2021, with Goryca 2019's gaps), and the only one from tunnelling spectra was missed by 0.26 eV (Zhang 2025). No polar sheet, no sheet of Zr, Hf or Pd, and no gap or binding energy was checked.", "properties": {"barrier for electrons": {"bar": "missed, with only five measured junctions and four independent changes, where it asks for six of each (their error in a change was 0.13 eV, against 0.29 for predicting none)", "least_change_taken_as_resolved": "0.3 eV"}}, "failed": {"barrier for holes": "an error in a change of 1.12 eV, against a bar of 0.35 and 1.07 for predicting no change, mostly through three doubtful measurements among nine"}}, "first": {"name": "Mo0.5W0.5S2", "formula": "MoWS4", "structure_type": "trigonal prisms, with the metals ordered in a 2×2 cell", "edges_against_the_facing_vacuum_eV": {"r2SCAN": {"valence": -6.015, "conduction": -4.175}, "HSE06": {"valence": -6.237, "conduction": -4.026}, "HSE06_with_spin_orbit_shift": {"valence": -6.098, "conduction": -4.047}}, "edges_in_this_cell's_zone": ["K", "K"], "gap_eV": 2.051, "least_direct_gap_eV": 2.051, "vacuum_rise_from_far_to_facing_side_eV": 0.0, "before_relaxing": {"symbols": ["S", "Mo", "S", "S", "Mo", "S", "S", "W", "S", "S", "W", "S"], "cell": [[6.3142, 0.0, 0.0], [-3.1571, 5.468258, 0.0], [0.0, 0.0, 17.153204]], "positions": [[-0.0, 1.822753, 7.0], [0.0, 0.0, 8.576602], [-0.0, 1.822753, 10.153204], [-1.57855, 4.556881, 7.0], [-1.57855, 2.734129, 8.576602], [-1.57855, 4.556881, 10.153204], [3.1571, 1.822753, 7.0], [3.1571, 0.0, 8.576602], [3.1571, 1.822753, 10.153204], [1.57855, 4.556881, 7.0], [1.57855, 2.734129, 8.576602], [1.57855, 4.556881, 10.153204]]}, "relaxed": {"symbols": ["S", "Mo", "S", "S", "Mo", "S", "S", "W", "S", "S", "W", "S"], "cell": [[6.349885, 0.000298, 0.0], [-3.174685, 5.498715, 0.0], [0.0, 0.0, 17.119215]], "positions": [[0.002468, 1.83433, 7.0], [0.004849, 0.0028, 8.559608], [0.002468, 1.83433, 10.119215], [-1.584874, 4.583688, 7.0], [-1.582493, 2.752157, 8.559608], [-1.584874, 4.583688, 10.119215], [3.172849, 1.831845, 7.001734], [-0.004997, 5.49583, 8.559608], [3.172849, 1.831845, 10.117481], [1.585507, 4.581203, 7.001734], [1.582345, 2.746472, 8.559608], [1.585507, 4.581203, 10.117481]]}}, "second": {"name": "WSSe", "formula": "WSeS", "structure_type": "trigonal prisms, like MoS₂", "edges_against_the_facing_vacuum_eV": {"r2SCAN": {"valence": -5.272, "conduction": -3.432}, "HSE06": {"valence": -5.459, "conduction": -3.272}, "HSE06_with_spin_orbit_shift": {"valence": -5.229, "conduction": -3.325}}, "edges_in_this_cell's_zone": ["K", "K"], "gap_eV": 1.904, "least_direct_gap_eV": 1.904, "vacuum_rise_from_far_to_facing_side_eV": -0.709, "before_relaxing": {"symbols": ["S", "W", "Se"], "cell": [[3.1702, 0.0, 0.0], [-1.5851, 2.745474, 0.0], [0.0, 0.0, 17.387262]], "positions": [[0.0, 1.830316, 7.0], [0.0, 0.0, 8.583144], [0.0, 1.830316, 10.387262]]}, "relaxed": {"symbols": ["S", "W", "Se"], "cell": [[3.237731, 0.0, 0.0], [-1.618866, 2.803957, 0.0], [0.0, 0.0, 17.230382]], "positions": [[-0.0, 1.869305, 7.0], [-0.0, 0.0, 8.529773], [-0.0, 1.869305, 10.230382]]}}, "alignment": "type II, with electrons in Mo₀.₅W₀.₅S₂ and holes in WSSe, 1.26 eV apart", "barriers_from_first_into_second_eV": {"electron": 0.646, "hole": -0.794}, "stack": {"principal_strains": [[0.0312, 0.0312], [-0.0285, -0.0285]], "spacing_A": 3.47, "rigid_binding_meV_per_A2": 18.04, "rise_of_second_sheet_by_the_dipole_eV": -0.075, "before_relaxing": {"symbols": ["S", "Mo", "S", "S", "Mo", "S", "S", "W", "S", "S", "W", "S", "S", "Mo", "S", "S", "Mo", "S", "S", "W", "S", "S", "W", "S", "S", "Mo", "S", "S", "Mo", "S", "S", "W", "S", "S", "W", "S", "S", "W", "Se", "S", "W", "Se", "S", "W", "Se", "S", "W", "Se", "S", "W", "Se", "S", "W", "Se", "S", "W", "Se", "S", "W", "Se", "S", "W", "Se", "S", "W", "Se", "S", "W", "Se", "S", "W", "Se", "S", "W", "Se"], "cell": [[11.340805, 0.0, 0.0], [5.669969, 9.821676, 0.0], [0.0, 0.0, 23.688597]], "positions": [[7.561521, 9.81922, 7.0], [5.672856, 9.816676, 8.559608], [7.561521, 9.81922, 10.119215], [4.726682, 1.634489, 7.0], [2.838016, 1.631946, 8.559608], [4.726682, 1.634489, 10.119215], [7.55895, 6.550031, 7.001734], [5.667274, 0.005418, 8.559608], [7.55895, 6.550031, 10.117481], [10.394079, 8.186977, 7.001734], [8.502113, 8.190149, 8.559608], [10.394079, 8.186977, 10.117481], [7.56181, 3.271436, 7.0], [5.673145, 3.268892, 8.559608], [7.56181, 3.271436, 10.119215], [10.39694, 4.908381, 7.0], [8.508274, 4.905838, 8.559608], [10.39694, 4.908381, 10.119215], [7.559239, 0.002247, 7.001734], [11.337532, 3.27931, 8.559608], [7.559239, 0.002247, 10.117481], [10.394368, 1.639193, 7.001734], [8.502402, 1.642365, 8.559608], [10.394368, 1.639193, 10.117481], [13.232068, 6.545328, 7.0], [11.343403, 6.542784, 8.559608], [13.232068, 6.545328, 10.119215], [4.726393, 8.182273, 7.0], [14.178532, 8.17973, 8.559608], [4.726393, 8.182273, 10.119215], [13.229497, 3.276139, 7.001734], [5.666985, 6.553202, 8.559608], [13.229497, 3.276139, 10.117481], [4.723821, 4.913085, 7.001734], [14.17266, 4.916257, 8.559608], [4.723821, 4.913085, 10.117481], [12.959014, 7.976973, 16.688597], [14.267513, 9.236163, 15.158824], [12.959014, 7.976973, 13.458215], [12.086778, 4.954919, 16.688597], [13.395277, 6.214108, 15.158824], [12.086778, 4.954919, 13.458215], [11.214542, 1.932865, 16.688597], [12.523041, 3.192054, 15.158824], [11.214542, 1.932865, 13.458215], [9.905754, 7.22146, 16.688597], [11.214253, 8.480649, 15.158824], [9.905754, 7.22146, 13.458215], [9.033518, 4.199406, 16.688597], [10.342017, 5.458595, 15.158824], [9.033518, 4.199406, 13.458215], [8.161282, 1.177351, 16.688597], [9.469781, 2.436541, 15.158824], [8.161282, 1.177351, 13.458215], [6.852494, 6.465946, 16.688597], [8.160993, 7.725135, 15.158824], [6.852494, 6.465946, 13.458215], [5.980257, 3.443892, 16.688597], [7.288757, 4.703081, 15.158824], [5.980257, 3.443892, 13.458215], [5.108021, 0.421838, 16.688597], [6.416521, 1.681027, 15.158824], [5.108021, 0.421838, 13.458215], [3.799233, 5.710433, 16.688597], [5.107733, 6.969622, 15.158824], [3.799233, 5.710433, 13.458215], [2.926997, 2.688378, 16.688597], [4.235496, 3.947568, 15.158824], [2.926997, 2.688378, 13.458215], [7.72473, 9.488, 16.688597], [3.36326, 0.925514, 15.158824], [7.72473, 9.488, 13.458215], [16.012274, 8.732487, 16.688597], [0.31, 0.17, 15.158824], [16.012274, 8.732487, 13.458215]]}, "relaxed": {"symbols": ["S", "Mo", "S", "S", "Mo", "S", "S", "W", "S", "S", "W", "S", "S", "Mo", "S", "S", "Mo", "S", "S", "W", "S", "S", "W", "S", "S", "Mo", "S", "S", "Mo", "S", "S", "W", "S", "S", "W", "S", "S", "W", "Se", "S", "W", "Se", "S", "W", "Se", "S", "W", "Se", "S", "W", "Se", "S", "W", "Se", "S", "W", "Se", "S", "W", "Se", "S", "W", "Se", "S", "W", "Se", "S", "W", "Se", "S", "W", "Se", "S", "W", "Se"], "cell": [[11.340805, 0.0, 0.0], [5.669969, 9.821676, 0.0], [0.0, 0.0, 23.827852]], "positions": [[7.563018, 9.816436, 7.0], [5.67322, 9.814833, 8.529265], [7.562133, 9.819033, 10.053733], [4.728114, 1.631738, 7.00063], [2.838822, 1.631251, 8.529841], [4.728233, 1.633907, 10.060519], [7.557389, 6.552917, 7.002571], [5.666236, 0.007731, 8.530613], [7.560969, 6.552832, 10.053835], [10.392314, 8.189696, 7.002931], [8.501753, 8.192348, 8.530062], [10.394533, 8.193151, 10.057039], [7.563489, 3.268688, 7.000715], [5.674405, 3.267246, 8.52994], [7.563703, 3.267812, 10.061568], [10.398625, 4.905578, 7.000802], [8.509941, 4.903853, 8.530241], [10.39846, 4.906488, 10.06177], [7.557598, 0.004866, 7.003014], [11.335938, 3.281354, 8.531132], [7.556752, 0.003959, 10.058135], [10.392877, 1.641827, 7.002734], [8.50064, 1.643837, 8.53037], [10.388342, 1.641266, 10.055228], [13.233634, 6.542553, 7.000822], [11.344652, 6.541132, 8.53126], [13.23448, 6.540555, 10.062171], [4.728017, 8.179506, 7.000134], [14.178998, 8.177282, 8.530313], [4.728263, 8.17575, 10.055276], [13.227838, 3.278964, 7.003028], [5.666515, 6.55413, 8.530094], [13.225156, 3.280159, 10.058007], [4.722195, 4.916056, 7.002961], [14.171638, 4.917939, 8.531408], [4.724101, 4.913474, 10.057639], [12.959219, 7.976315, 16.827852], [14.266836, 9.236725, 15.265354], [12.958801, 7.977528, 13.525965], [12.087295, 4.955868, 16.827397], [13.395605, 6.214713, 15.263648], [12.08741, 4.955122, 13.524898], [11.215147, 1.933019, 16.827277], [12.524477, 3.19271, 15.264663], [11.218274, 1.93409, 13.530339], [9.906166, 7.221442, 16.827241], [11.214427, 8.48017, 15.263944], [9.904211, 7.2184, 13.528256], [9.033154, 4.199188, 16.826967], [10.342029, 5.458021, 15.264357], [9.033524, 4.199424, 13.526124], [8.160307, 1.177505, 16.826966], [9.469912, 2.436732, 15.264655], [8.162388, 1.179205, 13.526951], [6.852517, 6.465793, 16.827746], [8.161136, 7.723578, 15.266438], [6.848837, 6.465819, 13.531261], [5.979893, 3.443424, 16.826892], [7.288423, 4.701965, 15.264176], [5.978653, 3.443936, 13.525113], [5.108266, 0.422322, 16.826946], [6.416169, 1.681276, 15.262797], [5.108574, 0.41933, 13.526436], [3.798987, 5.710484, 16.827342], [5.106464, 6.970646, 15.266352], [3.797365, 5.71251, 13.527277], [2.927138, 2.687717, 16.82709], [4.235389, 3.948036, 15.263986], [2.928992, 2.687009, 13.527247], [7.72502, 9.48801, 16.827572], [3.364482, 0.924989, 15.265309], [7.725799, 9.485801, 13.533837], [16.0123, 8.73302, 16.827841], [0.309791, 0.17066, 15.266705], [16.011991, 8.735472, 13.532749]]}}, "run_times": ["r²SCAN+rVV10 relaxation of a free sheet in VASP, on 5×5 k-points (12 atoms): 887 s on 16 vCPUs (AMD EPYC).", "r²SCAN and HSE06 bands of a free sheet in VASP, on 6×6 k-points (12 atoms): 373 s on 60 vCPUs (Intel Xeon).", "r²SCAN bands of a free sheet with spin–orbit coupling in VASP, on 6×6 k-points (12 atoms): 262 s on 60 vCPUs (Intel Xeon).", "r²SCAN+rVV10 relaxation of a free sheet in VASP, on 10×10 k-points (3 atoms): 328 s on 16 vCPUs (Intel Xeon).", "r²SCAN and HSE06 bands of a free sheet in VASP, on 18×18 k-points (3 atoms): 591 s on 16 vCPUs (AMD EPYC).", "r²SCAN bands of a free sheet with spin–orbit coupling in VASP, on 36×36 k-points (3 atoms): 524 s on 16 vCPUs (AMD EPYC).", "r²SCAN+rVV10 search for the stack's spacing in VASP, on 2×2 k-points (75 atoms): 1,641 s on 60 vCPUs (Intel Xeon).", "r²SCAN+rVV10 relaxation of the stack in VASP, on 2×2 k-points (75 atoms): 1,847 s on 60 vCPUs (AMD EPYC).", "r²SCAN+rVV10 energy and dipole of the stack in VASP, on 2×2 k-points (75 atoms): 589 s on 60 vCPUs (Intel Xeon).", "r²SCAN+rVV10 energy and dipole of the stack's lower sheet in VASP, on 2×2 k-points (36 atoms): 361 s on 60 vCPUs (AMD EPYC).", "r²SCAN+rVV10 energy and dipole of the stack's upper sheet in VASP, on 2×2 k-points (39 atoms): 304 s on 60 vCPUs (AMD EPYC)."]}